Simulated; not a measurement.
{"formula": "Y2RhIn8", "space_group": "P4/mmm", "property": "Bader charges", "method": {"name": "r²SCAN, with Bader's analysis of the density", "program": "our DFT code", "known_error": "In our tests on over 100 crystals, our DFT code's and VASP's mean charges of an element differed by 0.01 e in the median, and by about 0.3 e at most, in perchlorates, where our DFT code's match a calculation with all the electrons."}, "notes": ["Sites are numbered by element in the order of the structure's list, and are given only where an element's atoms differ by 0.05 e or more.", "A Bader charge is not an oxidation state: in a salt it's usually smaller, and in an alloy it also counts how the atoms share the space.", "Our own script averages the atoms' charges, and gives any maximum of the density on a bond between two like atoms of a non-metal or metalloid to those atoms.", "Electrons between the atoms, as in an electride, count as an atom's unless the density has a maximum there."], "structure": {"cell": {"a": 4.616, "c": 12.095}, "sites": [["Y", "2g", 0, 0, 0.3093], ["Rh", "1a", 0, 0, 0], ["In", "2e", 0, 0.5, 0.5], ["In", "2h", 0.5, 0.5, 0.307], ["In", "4i", 0, 0.5, 0.1225]], "relaxed_in": "r²SCAN", "starting_structure": "a calculated one, made by putting other elements into a structure from the Materials Project or the Crystallography Open Database and relaxing it with the learned potential PET-OMat"}, "values": {"mean_charges_e": {"Y": 1.47, "Rh": -0.99, "In": -0.24}, "charges_of_unlike_sites_e": {"In1": -0.49, "In2": -0.52, "In3": 0.01}, "mean_basin_volumes_Å3": {"Y": 17.1, "Rh": 21.4, "In": 25.3}}, "ground_state": {"method": "r²SCAN", "program": "our DFT code", "energy_above_hull_meV_per_atom": 0, "magnetic_order": "none"}, "run_times": {"this_property": ["Our DFT code, r²SCAN single point with Bader charges (11 atoms, 324 k-points): 27 s on 4 vCPUs (AMD EPYC)."]}}